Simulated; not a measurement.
{"formula": "RbLaW2O8", "space_group": "C2/m", "property": "point defect", "of": {"defect": "Mg on La's site"}, "method": {"name": "DD-RSH-CAM supercell at one k-point, with the atoms held where r²SCAN left them after a search in PBEsol, and corrected for its size", "program": "VASP 6.6.1, with our DFT code for the band gap and the permittivities, and pydefect 0.10.1 for the correction", "known_error": "Four deep acceptors' levels were 0.4 to 1.2 eV deeper than measured."}, "notes": ["Charges from +3 to −1 were calculated, in a supercell of 96 atoms whose images lie 10.9 Å apart. There, at one mean-value k-point, away from Γ, VASP relaxed 16 defect structures with PBEsol, and then, with r²SCAN, the best at each charge that the defect held. A relaxation stops, often at its first step in the second functional, once it is predicted to gain under 4 meV more in the first or 8 meV in the second, and that gain is counted. One that runs out of steps may have up to 50 meV left. The size correction (after Kumagai and Oba) uses a static permittivity of 12.3 to 14.2 by axis.", "This Mg has no valence electron left to give once the defect's charge is −1, so at +3 the further holes are on the host's atoms. Only the nearest neighbours are listed, so longer bonds may be left out.", "The remaining notes are on the crystal's structure and ground state.", "In a wide-gap oxide of Ti, V, Nb, Ta, Mo or W, the gap in r²SCAN is typically 0 to 15% below the measured edge of absorption, by our tests."], "caution": "Some of these results are doubtful; see the notes after them.", "values": {"host_band_gap_eV": 6.7, "stable_charges": null, "transition_levels": [{"charges": "+3/+2", "above_valence_band_eV": 0.7, "below_conduction_band_eV": 6.0}, {"charges": "+2/-1", "above_valence_band_eV": null, "below_conduction_band_eV": null}]}, "structure": {"cell": {"a": 10.39, "b": 10.941, "c": 7.682, "beta": 126.03}, "sites": [["Rb", "4i", 0.1853, 0, 0.5322], ["La", "4g", 0, 0.1973, 0], ["W", "4h", 0, 0.3369, 0.5], ["W", "4i", 0.3024, 0, 0.0672], ["O", "4i", 0.0836, 0, 0.9084], ["O", "4i", 0.4859, 0, 0.6547], ["O", "8j", 0.0438, 0.2389, 0.3571], ["O", "8j", 0.1667, 0.3745, 0.0519], ["O", "8j", 0.2154, 0.3743, 0.7307]], "relaxed_in": "r²SCAN", "starting_structure": "a measured one from the Crystallography Open Database"}, "ground_state": {"method": "r²SCAN", "program": "our DFT code", "energy_above_hull_meV_per_atom": 0, "magnetic_order": "none"}, "notes_on_the_results": {"notes": ["VASP then ran DD-RSH-CAM on five of the defect's structures and on the perfect cell, with the atoms held. Those are the states that were stable in r²SCAN or might become so, and the hybrid hasn't tested any other charge. The valence-band top is the perfect cell's highest level, moved by r²SCAN's step from its k-point to the true top, and the gap of 6.7 eV is DD-RSH-CAM's by our DFT code. These values leave out spin–orbit coupling, which narrows the ground state's gap by 0.08 eV. DD-RSH-CAM's share of exact exchange falls from 100% at short range to 26% at long range, which is the inverse of the crystal's electronic permittivity, and is half way between at 0.3 Å. Where a band edge is made of d levels whose shell isn't full, DD-RSH-CAM's gap can be far too wide: by 1 to 3 eV in the monoxides from MnO to NiO (Liu et al., 2020, J. Phys.: Condens. Matter 32, 015502). In our tests it is 0.7 eV too wide in TiO₂, whose shell is empty, and in LiCoO₂, whose cobalt has no moment, it is 6.5 eV where HSE06 gives 4.2.", "The study in r²SCAN has these doubts. The closed shell at a charge of +1 came out unstable beside a stable open one, from whose structure it wasn't started. So a lower form or spin of it may have been missed, and its energy and levels aren't settled. The hybrid ran only on its structures, so a level beside a charge of +1 isn't settled here either.", "As the Fermi level rises through the gap, the defect's charge seems to go from +3 to +2, then −1. (+3/+2) lies 0.70 eV above the valence-band top and 6.00 eV below the conduction-band bottom. (+2/−1) isn't settled, and came out 2.54 eV above the valence-band top and 4.16 eV below the conduction-band bottom. It takes more than one electron at once (negative U), and there the charge +1 lies 1.02 eV higher and 0 lies 0.17 eV higher.", "Counting from the valence-band top, the study from r²SCAN's energies, in HSE06's gap of 5.2 eV, has (+3/+2) at 0.14 eV; (+2/−1) at 1.27 eV. That puts (+3/+2) 5.05 eV and (+2/−1) 3.92 eV below HSE06's conduction-band bottom. Not all of that study's levels are settled.", "At a charge of −1, it has 5 O at 1.99 to 2.52 Å, where La had 8 O at 2.47 to 2.57 Å (of which 3 O are now 3.07 to 3.19 Å away), and lies 0.6 Å off the site. At a charge of +2, with one unpaired electron and 90% of the atoms' spin on two O, it has 5 O at 2.03 to 2.22 Å, where La had 8 O at 2.47 to 2.57 Å (of which 3 O are now 2.75 to 3.31 Å away), and lies 0.8 Å off the site, and one O atom has moved 1.9 Å off its site, and two O have formed a bond of 1.35 Å. At a charge of +3, it has 5 O at 2.02 to 2.18 Å, where La had 8 O at 2.47 to 2.57 Å (of which 3 O are now 2.72 to 3.30 Å away), and lies 0.9 Å off the site, and one O atom has moved 1.8 Å towards the defect's site, and two O have formed a bond of 1.35 Å.", "At a charge of +2, DD-RSH-CAM leaves a force of 2.8 eV/Å, net of any in the perfect cell, on an atom, so that state might gain up to some tenths of an eV by relaxing.", "In the study in r²SCAN, the last hole at a charge of +3 is bound hardly more deeply, if at all, than one that traps itself in the perfect crystal, which gains 0.74 eV with its self-interaction avoided. So it may belong or pass to the host, and that charge may not be stable.", "Another form of this crystal is 2 meV per atom lower, so this one may be unstable to a distortion that this supercell can't hold."]}, "run_times": {"this_property": ["Our DFT code, r²SCAN DFPT permittivity and Born charges with their ground state (24 atoms, 3×3×3 k-mesh, further k-points of its own for the field's response): 16 s on 16 vCPUs (AMD EPYC).", "Our DFT code, RPA@r²SCAN dielectric matrix at one q-point with its ground state (24 atoms, 1 k-point, 1,473 empty bands, 150 eV screening cutoff): 15 s on 16 vCPUs (AMD EPYC).", "Our DFT code, DD-RSH-CAM single point (24 atoms, 16 k-points): 2.0 min on 16 vCPUs (Intel Xeon).", "Our DFT code, DD-RSH-CAM's screened stand-in single point with band energies (24 atoms, 16 k-points, bands at 4 k-points): 2.8 min on 16 vCPUs (Intel Xeon).", "Our DFT code, r²SCAN single point (24 atoms, 3×3×3 k-mesh): 12 s on 4 vCPUs (Intel Xeon 6975P-C).", "Our DFT code, HSE06 single point with band energies (24 atoms, 16 k-points, bands at 4 k-points): 57 s on 16 vCPUs (AMD EPYC).", "Our DFT code, r²SCAN single point with band energies (24 atoms, 60 k-points, bands at 4 k-points): 9 s on 16 vCPUs (Intel Xeon).", "Our DFT code, r²SCAN DFPT Γ-point phonons, permittivity and Born charges with their ground state (24 atoms, 3×3×3 k-mesh, further k-points of its own for the field's response): 6 s on one H100 GPU.", "pydefect, finite-size charge corrections, 30 runs: 2 to 6 s each on 4 vCPUs, summing to 86 s.", "Its runs, timed or not, include those on the perfect crystal, and the semilocal search for the defect's structures."]}}